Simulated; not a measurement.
{"material": "amorphous SiO₂/largely crystalline HfO₂ with an oxide layer of 50% In and 50% Mo", "family": "dipole layers between amorphous silica and largely crystalline hafnia", "design": {"dopant": "Mo", "codopant": "In", "share": 50}, "added_cations_1e14_per_cm2": {"In": 3.63, "Mo": 3.63}, "method": "Learned potentials made this structure. NEP89 quenched the two films, and PET-MAD relaxed them, and then, with every mass set to 25 u, melted the middle of the stack at 5000 K, held it at 3200 K for 4.5 ps, cooled it to 1400 K in 9 ps and then to 100 K, and relaxed it. r²SCAN at 500 eV (PAW, Γ point, dipole correction) then relaxed it for up to 12 steps, towards 0.12 eV/Å. Atoms tagged 0 stayed where the potentials put them, and those tagged 2 moved as one body. The undoped stacks' and crystalline oxides' values were calculated beforehand in the DFT code, with the same PAW files. A threshold shift is the vacuum step of a blank, which is the same stack with a layer of HfO₂, less this stack's.", "check_against_measurements": "This method missed its check: for six elements, differences between mean shifts were 0.32 V off, where 0.25 was allowed and predicting no change gives 0.44. That supports a large change's direction, and not its size. The other quantities are unchecked. No measured shift was compared for In. No measured shift was compared for Mo.", "limits": "There is no silicon channel, gate metal or fixed charge, and the layer was put at the interface by hand. The potentials have no explicit long-range electrostatics. PET-MAD's energies favour large dipoles more than r²SCAN's do, so it probably exaggerates differences between layers. The slab's free faces can set its gap. The melt's height is fixed by an assumed volume for each oxide, which the added thickness mostly repeats.", "note": "This is one small glass. Its step scatters from glass to glass by 0.6 to 1.2 V, depending on the layer, so only the mean of many is a prediction. A state's shares are as the DFT code divides it among the atoms, and another division would give other shares.", "zero_of_the_shifts": "The blank only adds HfO₂ to HfO₂, which should shift nothing, yet its vacuum step lies 0.26 ± 0.05 V from that of the stack with no layer, for an unknown cause. So the zero of these shifts is unsure by about that much, and those from the blank were mostly more negative than the measured ones. This layer's mean shift is negative from the blank and positive from the stack with no layer, so the calculation doesn't show which way it moves a threshold.", "threshold_shift_of_all_cells_V": {"mean": -0.236, "standard_error": 0.079, "cells": 126, "mean_from_the_stack_with_no_layer": 0.022}, "r2SCAN": {"vacuum_step_hafnia_less_silica_eV": -2.134, "slab_gap_eV": 1.563, "highest_filled_state_shares": {"O": 0.94, "Si": 0.04, "Hf": 0.0, "In": 0.02, "Mo": 0.0}, "lowest_empty_state_shares": {"O": 0.38, "Si": 0.0, "Hf": 0.05, "In": 0.0, "Mo": 0.57}, "threshold_shift_V": 0.585, "largest_force_left_eV_per_angstrom": 0.103, "dopants": {"In": {"effective_coordination_number": 4.34, "oxygen_bond_angstrom": 2.103, "share_of_its_oxygens_on_Si": 0.35, "share_of_its_oxygens_on_Hf": 0.47}, "Mo": {"effective_coordination_number": 4.16, "oxygen_bond_angstrom": 1.791, "share_of_its_oxygens_on_Si": 0.06, "share_of_its_oxygens_on_Hf": 0.61}}, "Si_O_Si_bridges": 44, "oxygens_on_one_Si": 8, "O_O_bonds": 0}, "structure_from_the_learned_potentials": {"cell_angstrom": [10.5, 10.5, 30.0], "elements": "O O Si O O O O O O O Si O O O Si Si O O Si Si O O Si Si O O Si O Si Si O Si Si Si Si Si O Si Si O Si O Si O O O O O Si O O O O O O Si O O O O O O O Si O O Si O O O O O Hf O O Hf O O O O O Hf Hf Hf O Hf O O O O Hf O O O Hf O O Hf Hf O O O O O O O Hf O O O Hf Hf Hf O O O O O O O O Hf O O O Hf Hf Hf O Hf O Hf O O Hf O O O O Hf Hf Hf O O O O O O In O O Mo O Mo Mo O O O In In In Mo O O O O O O O O", "tags": "01011101001011010000100101111100011100000000010100001111011111011111100021121221221111222221221111221121121221112112212122112112122221121122122111111111111111111111111111", "positions_angstrom": [[8.918, 8.432, 8.373], [5.416, 8.67, 11.675], [9.775, 1.052, 7.139], [7.668, 1.641, 14.536], [9.883, 8.088, 10.792], [5.624, 0.611, 11.015], [4.837, 8.443, 7.971], [10.192, 6.452, 12.999], [6.283, 1.078, 8.586], [0.777, 1.049, 6.552], [5.995, 7.302, 11.121], [5.702, 6.305, 5.542], [0.733, 0.18, 11.046], [4.944, 6.764, 9.98], [7.134, 6.383, 6.414], [0.584, 10.382, 12.655], [3.78, 4.45, 5.287], [2.109, 9.531, 5.427], [1.842, 8.138, 6.268], [5.511, 2.351, 7.941], [3.411, 8.604, 15.712], [2.535, 3.349, 7.241], [4.111, 5.93, 5.938], [7.771, 3.791, 10.292], [6.579, 3.515, 7.718], [0.884, 8.759, 12.764], [0.428, 1.384, 10.019], [3.74, 4.883, 11.678], [0.389, 7.446, 11.92], [8.575, 8.546, 9.949], [4.159, 5.885, 7.562], [8.142, 3.76, 7.44], [2.794, 3.078, 8.81], [8.97, 0.724, 14.56], [2.244, 5.118, 11.082], [10.128, 3.741, 11.981], [8.94, 2.442, 6.84], [2.239, 0.499, 6.125], [9.228, 8.556, 6.782], [8.087, 7.658, 6.013], [5.133, 6.892, 8.405], [8.111, 5.044, 6.415], [3.501, 2.99, 5.976], [4.367, 2.756, 9.01], [4.866, 2.257, 6.466], [10.236, 2.491, 10.966], [2.849, 6.98, 5.619], [6.266, 4.387, 10.477], [3.508, 9.333, 8.3], [3.264, 0.193, 7.406], [6.653, 6.576, 7.957], [2.259, 8.384, 7.837], [7.437, 7.502, 10.444], [1.653, 6.658, 11.165], [1.132, 4.322, 11.966], [4.52, 9.942, 11.208], [0.204, 7.961, 6.325], [2.338, 4.452, 9.595], [7.637, 2.186, 10.521], [5.965, 6.186, 12.281], [7.934, 10.045, 10.17], [1.842, 6.634, 17.324], [8.663, 4.085, 8.951], [6.914, 0.81, 10.079], [3.653, 9.718, 9.839], [8.717, 4.452, 11.445], [5.351, 4.727, 11.833], [1.826, 1.911, 9.379], [2.541, 2.473, 16.446], [9.102, 10.183, 6.53], [2.8, 1.732, 5.194], [9.939, 0.973, 8.759], [10.383, 8.015, 24.379], [1.611, 5.164, 21.13], [9.652, 3.652, 13.544], [6.882, 2.767, 24.382], [1.657, 7.946, 20.888], [1.635, 4.06, 24.754], [3.382, 1.292, 22.992], [3.349, 7.68, 19.116], [10.381, 9.266, 22.796], [3.382, 2.766, 24.38], [3.431, 9.04, 20.641], [1.747, 1.249, 19.544], [5.121, 5.175, 21.094], [9.729, 5.552, 14.752], [8.633, 1.621, 24.806], [3.382, 6.543, 22.994], [6.884, 6.542, 22.994], [8.631, 9.31, 24.754], [8.633, 5.43, 23.281], [8.618, 2.667, 20.414], [10.383, 6.544, 22.99], [1.631, 1.619, 24.804], [10.398, 3.7, 20.582], [0.445, 4.628, 15.861], [8.512, 5.963, 17.646], [6.812, 3.758, 20.591], [3.383, 8.016, 24.381], [5.132, 1.62, 24.805], [0.408, 2.578, 18.728], [6.302, 2.888, 18.777], [10.382, 1.293, 22.993], [1.662, 10.432, 21.174], [6.873, 0.25, 19.274], [5.133, 6.87, 24.806], [7.146, 4.163, 17.23], [6.882, 9.265, 22.797], [10.382, 4.017, 22.799], [3.36, 10.457, 19.229], [6.845, 9.334, 20.693], [4.943, 6.377, 19.358], [6.884, 8.015, 24.381], [1.581, 2.607, 21.031], [8.624, 5.216, 20.996], [5.128, 4.06, 24.754], [8.629, 4.062, 24.756], [8.251, 9.734, 14.852], [6.883, 1.293, 22.994], [10.43, 5.166, 19.195], [8.635, 6.869, 24.806], [5.132, 0.179, 23.281], [8.688, 10.086, 21.178], [3.361, 2.481, 19.183], [3.382, 4.016, 22.796], [3.369, 3.794, 20.727], [5.065, 1.293, 19.421], [1.631, 0.18, 23.278], [6.809, 5.271, 19.107], [5.132, 5.43, 23.281], [5.132, 9.31, 24.754], [8.631, 0.181, 23.281], [6.882, 4.015, 22.798], [10.211, 7.571, 19.421], [10.499, 9.231, 20.675], [1.63, 9.31, 24.752], [8.705, 9.577, 17.64], [5.278, 7.968, 20.597], [3.383, 9.264, 22.796], [10.383, 2.766, 24.382], [1.648, 6.479, 19.456], [1.632, 5.43, 23.281], [1.631, 6.87, 24.806], [5.104, 10.442, 21.14], [9.586, 0.405, 13.08], [3.311, 5.178, 19.265], [7.773, 7.679, 19.871], [9.559, 7.361, 15.715], [7.48, 3.445, 13.76], [4.354, 1.23, 14.68], [1.472, 0.563, 13.805], [8.332, 8.596, 16.239], [3.484, 10.223, 12.334], [3.322, 6.894, 16.352], [8.792, 6.283, 19.333], [8.563, 2.842, 17.402], [7.904, 4.786, 15.341], [5.684, 3.639, 12.949], [3.116, 10.011, 14.254], [0.228, 2.787, 16.591], [8.731, 1.167, 18.712], [4.254, 2.172, 16.138], [3.182, 5.896, 15.008], [4.81, 6.327, 17.275], [6.793, 7.915, 16.446], [4.875, 1.045, 17.327], [5.464, 3.547, 16.188], [0.043, 0.08, 19.208], [5.16, 2.622, 21.016], [10.0, 1.066, 15.762]]}, "structure_after_r2SCAN": {"cell_angstrom": [10.5, 10.5, 30.0], "elements": "O O Si O O O O O O O Si O O O Si Si O O Si Si O O Si Si O O Si O Si Si O Si Si Si Si Si O Si Si O Si O Si O O O O O Si O O O O O O Si O O O O O O O Si O O Si O O O O O Hf O O Hf O O O O O Hf Hf Hf O Hf O O O O Hf O O O Hf O O Hf Hf O O O O O O O Hf O O O Hf Hf Hf O O O O O O O O Hf O O O Hf Hf Hf O Hf O Hf O O Hf O O O O Hf Hf Hf O O O O O O In O O Mo O Mo Mo O O O In In In Mo O O O O O O O O", "tags": "01011101001011010000100101111100011100000000010100001111011111011111100021121221221111222221221111221121121221112112212122112112122221121122122111111111111111111111111111", "positions_angstrom": [[8.918, 8.432, 8.373], [5.42, 8.665, 11.67], [9.775, 1.052, 7.139], [7.7, 1.607, 14.482], [9.876, 8.074, 10.801], [5.621, 0.607, 11.019], [4.837, 8.443, 7.971], [10.22, 6.41, 12.978], [6.283, 1.078, 8.586], [0.777, 1.049, 6.552], [5.994, 7.298, 11.114], [5.702, 6.305, 5.542], [0.754, 0.152, 11.03], [4.942, 6.754, 9.98], [7.134, 6.383, 6.414], [0.61, 10.342, 12.634], [3.78, 4.45, 5.287], [2.109, 9.531, 5.427], [1.842, 8.138, 6.268], [5.511, 2.351, 7.941], [3.48, 8.559, 15.71], [2.535, 3.349, 7.241], [4.111, 5.93, 5.938], [7.78, 3.774, 10.29], [6.579, 3.515, 7.718], [0.915, 8.722, 12.753], [0.45, 1.357, 10.001], [3.758, 4.88, 11.67], [0.4, 7.42, 11.903], [8.572, 8.537, 9.946], [4.159, 5.885, 7.562], [8.142, 3.76, 7.44], [2.794, 3.078, 8.81], [8.971, 0.645, 14.522], [2.266, 5.11, 11.07], [10.172, 3.701, 11.964], [8.94, 2.442, 6.84], [2.239, 0.499, 6.125], [9.228, 8.556, 6.782], [8.087, 7.658, 6.013], [5.133, 6.892, 8.405], [8.111, 5.044, 6.415], [3.501, 2.99, 5.976], [4.367, 2.756, 9.01], [4.866, 2.257, 6.466], [10.258, 2.463, 10.949], [2.849, 6.98, 5.619], [6.286, 4.384, 10.48], [3.508, 9.333, 8.3], [3.264, 0.193, 7.406], [6.653, 6.576, 7.957], [2.259, 8.384, 7.837], [7.436, 7.49, 10.437], [1.662, 6.64, 11.149], [1.165, 4.298, 11.953], [4.523, 9.932, 11.201], [0.204, 7.961, 6.325], [2.338, 4.45, 9.587], [7.64, 2.171, 10.533], [5.975, 6.184, 12.278], [7.93, 10.035, 10.17], [1.968, 6.513, 17.271], [8.663, 4.085, 8.951], [6.91, 0.799, 10.077], [3.656, 9.717, 9.837], [8.728, 4.394, 11.474], [5.368, 4.723, 11.832], [1.844, 1.896, 9.374], [2.631, 2.269, 16.441], [9.102, 10.183, 6.53], [2.8, 1.732, 5.194], [9.939, 0.973, 8.759], [10.573, 7.81, 24.29], [1.79, 4.974, 21.043], [9.727, 3.569, 13.529], [7.073, 2.562, 24.293], [1.841, 7.774, 20.81], [1.826, 3.855, 24.665], [3.573, 1.087, 22.903], [3.524, 7.52, 19.042], [10.571, 9.061, 22.707], [3.573, 2.561, 24.291], [3.618, 8.874, 20.548], [1.936, 1.087, 19.438], [5.303, 4.998, 21.004], [9.809, 5.461, 14.717], [8.823, 1.416, 24.717], [3.573, 6.338, 22.905], [7.074, 6.337, 22.905], [8.821, 9.105, 24.665], [8.823, 5.224, 23.192], [8.794, 2.503, 20.327], [10.574, 6.339, 22.901], [1.822, 1.414, 24.715], [10.589, 3.516, 20.478], [0.543, 4.537, 15.811], [8.696, 5.781, 17.57], [6.984, 3.579, 20.5], [3.573, 7.811, 24.292], [5.322, 1.415, 24.716], [0.575, 2.426, 18.646], [6.451, 2.738, 18.699], [10.572, 1.088, 22.904], [1.86, 10.257, 21.079], [7.062, 0.113, 19.205], [5.324, 6.665, 24.717], [7.274, 4.018, 17.134], [7.072, 9.06, 22.708], [10.572, 3.812, 22.71], [3.546, 10.292, 19.14], [7.035, 9.169, 20.592], [5.122, 6.221, 19.259], [7.074, 7.81, 24.292], [1.767, 2.423, 20.938], [8.781, 5.057, 20.908], [5.319, 3.855, 24.666], [8.819, 3.857, 24.667], [8.219, 9.676, 14.849], [7.073, 1.088, 22.905], [10.592, 5.008, 19.117], [8.825, 6.664, 24.717], [5.323, -0.026, 23.192], [8.877, 9.891, 21.094], [3.551, 2.328, 19.095], [3.573, 3.811, 22.707], [3.556, 3.624, 20.632], [5.248, 1.123, 19.327], [1.822, -0.025, 23.19], [6.992, 5.11, 19.024], [5.323, 5.225, 23.193], [5.322, 9.105, 24.665], [8.821, -0.024, 23.192], [7.072, 3.81, 22.709], [10.367, 7.406, 19.369], [10.69, 9.065, 20.584], [1.821, 9.105, 24.663], [8.886, 9.51, 17.578], [5.469, 7.801, 20.503], [3.573, 9.059, 22.708], [10.573, 2.561, 24.293], [1.816, 6.317, 19.38], [1.822, 5.225, 23.193], [1.822, 6.664, 24.717], [5.288, 10.261, 21.054], [9.594, 0.312, 13.052], [3.49, 5.021, 19.186], [7.922, 7.528, 19.706], [9.624, 7.278, 15.666], [7.54, 3.394, 13.649], [4.434, 1.126, 14.61], [1.483, 0.527, 13.801], [8.422, 8.518, 16.21], [3.465, 10.194, 12.315], [3.445, 6.83, 16.304], [8.952, 6.106, 19.256], [8.719, 2.745, 17.347], [7.976, 4.694, 15.281], [5.7, 3.642, 12.956], [3.121, 9.943, 14.23], [0.372, 2.665, 16.48], [8.923, 1.017, 18.582], [4.359, 2.027, 16.092], [3.298, 5.88, 14.928], [4.933, 6.202, 17.188], [6.909, 7.82, 16.522], [5.026, 0.877, 17.235], [5.544, 3.412, 16.148], [0.233, -0.072, 19.137], [5.343, 2.435, 20.942], [10.017, 0.96, 15.722]]}, "run_times": ["melt and quench of 2 cells with the learned potential PET-MAD, 64 runs (170 atoms): 1,964 to 9,350 s each on 4 vCPUs (AMD EPYC, Intel Xeon).", "r²SCAN relaxation, 128 runs (170 atoms): 116 to 1,309 s each on 16 vCPUs (AMD EPYC, Intel Xeon).", "HSE06 single point, 4 runs (170 atoms): 805 to 995 s each on 16 vCPUs (Intel Xeon)."]}